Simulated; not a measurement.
{"formula": "BaAg2SiTe3Se", "space_group": "P1", "property": "orbital make-up of the electronic states", "method": {"name": "r²SCAN+rVV10, with Löwdin's projections of the states", "program": "our DFT code", "known_error": "In our tests on 61 crystals, our DFT code and VASP agreed within 0.05 eV on a centre and 1 point on a share nine times in ten, but another choice of orbitals often changes a share by 10 to 60% of itself, and typically moves a centre by 0.1 eV, or by 0.3 for an early metal's d and 0.7 for a metal's p."}, "notes": ["Our DFT code projects the states on free atoms' orbitals, made orthogonal by Löwdin's method, and our own script averages over energy, so counts and shares are approximate.", "A shell's centre is the mean energy of the middle 80% of its filled states, over all its element's atoms, and its marks are the means around their 10% and 90% points. Its count includes its share of the bonds, so a formally empty shell has one too.", "The shares of the highest filled and the lowest empty state are means over any states that are degenerate with them. Those within 0.3 eV can differ, since a flatter band nearby can outweigh that state.", "The rest of the states lies in shells that aren't named, such as most elements' outer s, or in no orbital, as between the atoms. Most metals' empty p shells aren't projected on, so their neighbours' counts and shares take in part of that weight.", "The empty d shell of Ba is projected on for the shares, and not for the counts.", "The d shell of Ba is wide enough to take in part of the neighbours' states, so its weight in the filled states can be too high.", "These states are calculated without spin–orbit coupling, which would split Ba 5p, Se 4p and Te 5p, and could mix or swap the make-up of the band edges.", "The remaining notes are on the crystal's structure and ground state.", "The ground state's two gaps alone don't show whether spin–orbit coupling has inverted the bands.", "r²SCAN+rVV10 puts Cu's and Ag's filled d levels too high, so such a compound's gap is typically 0.6 to 1.1 eV too narrow, and can close."], "values": {"filled_shells": {"Ag 4d": {"electrons_per_atom": 9.9, "centre_eV": -4.71, "lower_mark_eV": -5.5, "upper_mark_eV": -3.4}, "Ba 5p": {"electrons_per_atom": 6.0, "centre_eV": -14.26, "lower_mark_eV": -14.5, "upper_mark_eV": -13.7}, "Si 3p": {"electrons_per_atom": 2.4, "centre_eV": null, "lower_mark_eV": null, "upper_mark_eV": -3.3}, "Te 5s": {"electrons_per_atom": 1.8, "centre_eV": -11.84, "lower_mark_eV": -13.0, "upper_mark_eV": -7.5}, "Te 5p": {"electrons_per_atom": 4.7, "centre_eV": -3.31, "lower_mark_eV": -6.0, "upper_mark_eV": -1.6}, "Se 4p": {"electrons_per_atom": 4.8, "centre_eV": -3.78, "lower_mark_eV": -6.4, "upper_mark_eV": -1.9}}, "shares_within_0.3_eV_of_the_valence_band_top_percent": {"Te 5p": 60, "Ag 4d": 18, "Se 4p": 13, "Si 3p": 1, "Ba 5d": 1, "Te 5s": 1, "the rest": 6}, "shares_within_0.3_eV_of_the_conduction_band_bottom_percent": {"Te 5p": 28, "Ba 5d": 23, "Se 4p": 7, "Ag 4d": 3, "Si 3p": 2, "the rest": 37}, "shares_of_the_highest_filled_state_percent": {"Te 5p": 61, "Ag 4d": 17, "Se 4p": 13, "Ba 5d": 2, "the rest": 7}, "shares_of_the_lowest_empty_state_percent": {"Te 5p": 28, "Ba 5d": 24, "Se 4p": 8, "Ag 4d": 4, "the rest": 35}}, "structure": {"cell": {"a": 6.683, "b": 6.828, "c": 6.852, "alpha": 112.75, "beta": 113.96, "gamma": 100.95}, "sites": [["Ag", "1a", 0, 0, 0], ["Ag", "1a", 0.3298, 0.3334, 0.959], ["Ba", "1a", 0.1504, 0.6768, 0.4561], ["Si", "1a", 0.6837, 0.1622, 0.4627], ["Te", "1a", 0.3242, 0.8071, 0.0724], ["Te", "1a", 0.6249, 0.5151, 0.4632], ["Te", "1a", 0.6971, 0.1958, 0.8477], ["Se", "1a", 0.0277, 0.1531, 0.4764]], "relaxed_in": "r²SCAN+rVV10", "starting_structure": "a calculated one from the Open Quantum Materials Database"}, "ground_state": {"method": "r²SCAN+rVV10", "program": "our DFT code", "energy_above_hull_meV_per_atom": 35, "magnetic_order": "none"}, "notes_on_the_results": {"notes": ["Part of Si 3p lies far down, among the s bands, which pull its lower mark down to −12.6 eV, and can pull its centre too, which comes out at −6.33 eV, so neither is given as a value.", "Energies are from the valence-band top, and states are counted down to −12 eV, or −17 for Ba 5p, Si 3p, Te 5s, Te 5p and Se 4p. A shell may have gaps between its marks, so its centre is a mean and needn't be a level. Weight in a distant band can pull a mark far out, and the centre too.", "The highest energy at which Ba 5p holds most of the states is −13.86 eV, and the next band begins 0.95 eV above that."]}, "run_times": {"this_property": ["Our DFT code, r²SCAN+rVV10 single point with density of states, 2 runs (8 atoms, 180 k-points, 1,100-point k-mesh for the density of states): 1.7 to 1.8 min each on 16 vCPUs (AMD EPYC).", "Of these, the runs added for the analysis of the shells (methods run: r²SCAN+rVV10) used 27 vCPU-minutes.", "Of these, the runs added for the analysis of the band edges (methods run: r²SCAN+rVV10) used 28 vCPU-minutes.", "A calculation may also rest on runs that weren't added for it."]}}